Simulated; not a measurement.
{"material": "amorphous SiO₂/largely crystalline HfO₂ with an oxide layer of In, at 3.6×10¹⁴ cations/cm²", "family": "thinner and thicker dipole layers between amorphous silica and largely crystalline hafnia", "design": {"dopant": "In", "codopant": null, "share": 50, "cations": 4}, "added_cations_1e14_per_cm2": {"In": 3.63}, "method": "Learned potentials made this structure. NEP89 quenched the two films, and PET-MAD relaxed them, and then, with every mass set to 25 u, melted the middle of the stack at 5000 K, held it at 3200 K for 4.5 ps, cooled it to 1400 K in 9 ps and then to 100 K, and relaxed it. r²SCAN at 500 eV (PAW, Γ point, dipole correction) then relaxed it for up to 12 steps, towards 0.12 eV/Å. Atoms tagged 0 stayed where the potentials put them, and those tagged 2 moved as one body. The undoped stacks' and crystalline oxides' values were calculated beforehand in the DFT code, with the same PAW files. A threshold shift is the vacuum step of a blank, which is the same stack with a layer of HfO₂, less this stack's. The blank's layer has as many cations as this one. What HSE06 adds to the blank is taken from a blank with eight. No cell was tested for whether bonds still join the silica to the hafnia.", "check_against_measurements": "At this dose the method failed its check. With La, Al and Y, mean shifts from the blank were 0.165 V off, where predicting no shift gives 0.166, though the three came out in the measured order. From the stack with no layer, which wasn't the check's zero, they were 0.05 V off. The measured values were interpolated or scaled from other doses, and the other elements and quantities are unchecked at this one. No measured shift was compared for In.", "limits": "There is no silicon channel, gate metal or fixed charge, and the layer was put at the interface by hand. The potentials have no explicit long-range electrostatics. PET-MAD's energies favour large dipoles more than r²SCAN's do, so it probably exaggerates differences between layers. The slab's free faces can set its gap. The melt's height is fixed by an assumed volume for each oxide, which the added thickness mostly repeats.", "note": "This is one small glass. Its step scatters from glass to glass by 0.6 to 1.2 V, depending on the layer, so only the mean of many is a prediction. A state's shares are as the DFT code divides it among the atoms, and another division would give other shares.", "zero_of_the_shifts": "The blank only adds HfO₂ to HfO₂, which should shift nothing, yet its vacuum step lies 0.21 ± 0.05 V from that of the stack with no layer, for an unknown cause. So the zero of these shifts is unsure by about that much, and those from the blank were mostly more negative than the measured ones. This layer's mean shift is negative from the blank and positive from the stack with no layer, so the calculation doesn't show which way it moves a threshold.", "threshold_shift_of_all_cells_V": {"mean": -0.152, "standard_error": 0.062, "cells": 127, "mean_from_the_stack_with_no_layer": 0.06}, "r2SCAN": {"vacuum_step_hafnia_less_silica_eV": -0.824, "slab_gap_eV": 3.158, "highest_filled_state_shares": {"Si": 0.0, "O": 0.95, "Hf": 0.01, "In": 0.04}, "lowest_empty_state_shares": {"Si": 0.02, "O": 0.52, "Hf": 0.08, "In": 0.39}, "threshold_shift_V": 0.222, "largest_force_left_eV_per_angstrom": 0.089, "dopants": {"In": {"effective_coordination_number": 4.27, "oxygen_bond_angstrom": 2.104, "share_of_its_oxygens_on_Si": 0.2, "share_of_its_oxygens_on_Hf": 0.8}}, "Si_O_Si_bridges": 45, "oxygens_on_one_Si": 6, "O_O_bonds": 0}, "structure_from_the_learned_potentials": {"cell_angstrom": [10.5, 10.5, 28.0], "elements": "Si Si O O O O O Si O O Si O O O Si O O O Si O O Si Si O O O O Si O O O O Si O Si O Si O Si O O O O O Si O Si Si Si O O Si Si O O O O O O Si O O O O O Si O Si Si O Si O O O O Hf O Hf Hf Hf O O O O O O Hf Hf Hf O O O Hf Hf Hf O O O O O Hf O O O O Hf Hf O O Hf O Hf O O O Hf Hf O O O Hf Hf O O Hf O Hf Hf O Hf O Hf O O O O O O O O O O O O O O O In O In In O O In", "tags": "0001110101000000110010010001101100011110110111111000000001011011000101102221221221121121121221121121222211112222121212121211112221221111111122221111111111", "positions_angstrom": [[7.484, 8.54, 6.356], [7.099, 0.85, 6.344], [1.597, 6.34, 6.013], [6.071, 2.811, 12.06], [10.208, 4.096, 14.084], [8.444, 0.412, 12.02], [4.735, 9.194, 9.022], [2.755, 8.176, 11.828], [6.748, 2.186, 5.478], [10.056, 2.4, 11.784], [2.865, 2.581, 6.481], [6.34, 3.605, 7.588], [8.898, 7.745, 6.402], [1.711, 3.65, 6.044], [1.023, 4.974, 6.655], [5.766, 0.5, 7.244], [3.621, 6.751, 11.78], [8.06, 4.36, 12.329], [5.43, 6.338, 6.119], [4.28, 2.982, 5.841], [7.901, 2.35, 10.354], [6.027, 9.98, 8.494], [9.657, 0.68, 8.174], [10.035, 4.457, 10.021], [5.428, 6.012, 7.734], [2.886, 7.628, 7.97], [1.308, 4.886, 8.257], [3.14, 5.195, 11.646], [0.903, 6.539, 10.562], [9.919, 5.189, 6.463], [6.616, 0.142, 9.867], [9.686, 6.301, 12.774], [6.574, 5.019, 8.371], [10.076, 2.051, 8.969], [5.82, 3.424, 6.048], [1.595, 2.742, 10.331], [8.021, 0.69, 10.465], [3.871, 4.044, 12.515], [0.629, 6.471, 12.155], [6.456, 7.503, 5.69], [4.159, 2.367, 10.41], [8.196, 5.504, 14.886], [7.07, 8.876, 7.904], [5.065, 2.168, 15.175], [7.196, 3.593, 11.173], [6.636, 4.633, 9.984], [8.985, 5.004, 13.557], [4.481, 2.588, 11.997], [9.529, 1.308, 12.921], [3.097, 2.569, 8.08], [2.08, 8.963, 5.884], [1.762, 10.338, 6.715], [2.645, 7.499, 6.366], [8.332, 1.097, 7.364], [2.472, 10.2, 8.158], [7.482, 9.965, 5.544], [10.321, 6.966, 8.414], [2.533, 8.766, 10.356], [4.007, 6.961, 5.676], [0.374, 5.69, 9.323], [3.421, 9.219, 12.82], [2.395, 1.121, 5.96], [9.134, 10.389, 9.509], [3.172, 4.716, 10.089], [0.201, 0.15, 7.044], [9.241, 6.435, 7.293], [7.943, 5.784, 7.984], [10.482, 2.881, 10.292], [3.154, 8.936, 8.892], [0.4, 0.516, 13.328], [2.982, 3.119, 9.609], [5.884, 4.93, 5.392], [5.676, 4.137, 20.592], [5.678, 7.638, 20.585], [8.204, 0.644, 20.786], [0.448, 7.643, 18.489], [8.201, 7.642, 20.783], [4.419, 0.637, 22.169], [3.581, 2.211, 16.496], [9.669, 4.14, 22.181], [2.949, 7.634, 20.776], [7.062, 0.637, 16.606], [4.361, 2.263, 18.473], [0.429, 0.65, 20.588], [2.252, 2.305, 14.847], [4.086, 4.155, 16.866], [4.421, 4.135, 22.175], [8.279, 2.346, 16.203], [2.318, 0.518, 13.806], [5.709, 2.389, 22.549], [4.43, 9.301, 18.793], [0.425, 4.138, 20.598], [9.67, 7.641, 22.17], [8.017, 5.59, 16.919], [0.376, 4.294, 18.312], [3.27, 2.383, 22.604], [1.65, 9.414, 18.978], [1.508, 4.54, 16.694], [0.461, 9.392, 22.532], [6.841, 3.908, 16.812], [1.838, 9.388, 21.065], [0.427, 7.636, 20.587], [2.953, 0.64, 20.779], [3.271, 9.385, 22.59], [9.885, 9.257, 17.942], [5.668, 0.663, 18.503], [5.535, 4.026, 18.412], [9.536, 1.252, 17.21], [8.52, 5.896, 22.603], [9.673, 0.641, 22.173], [5.68, 0.648, 20.59], [1.834, 2.388, 21.078], [1.655, 5.862, 18.921], [5.709, 9.388, 22.537], [1.151, 2.52, 18.916], [7.086, 5.89, 21.074], [3.024, 9.413, 17.335], [8.201, 4.141, 20.795], [3.844, 1.356, 12.792], [3.271, 5.89, 22.601], [3.041, 5.947, 17.104], [7.088, 9.392, 21.073], [9.32, 3.872, 17.108], [6.845, 2.332, 18.97], [5.618, 7.599, 18.424], [1.34, 7.84, 12.604], [4.418, 7.635, 22.164], [1.833, 5.885, 21.077], [8.522, 9.391, 22.601], [0.494, 0.658, 18.394], [0.46, 5.892, 22.549], [7.085, 2.391, 21.08], [7.188, 7.532, 16.976], [4.441, 5.921, 18.609], [1.783, 7.692, 17.044], [2.822, 9.705, 15.214], [6.929, 5.74, 18.828], [4.518, 0.306, 16.827], [6.932, 9.434, 18.928], [4.309, 7.702, 16.768], [8.522, 2.39, 22.608], [5.709, 5.889, 22.541], [0.461, 2.387, 22.552], [2.95, 4.136, 20.792], [1.662, 5.189, 12.468], [9.674, 6.18, 18.012], [3.014, 6.088, 14.978], [1.683, 4.354, 14.567], [2.041, 0.752, 17.188], [4.004, 7.942, 14.581], [8.063, 9.407, 17.154], [5.833, 8.891, 14.48], [8.717, 1.79, 14.282], [5.622, 0.285, 14.904]]}, "structure_after_r2SCAN": {"cell_angstrom": [10.5, 10.5, 28.0], "elements": "Si Si O O O O O Si O O Si O O O Si O O O Si O O Si Si O O O O Si O O O O Si O Si O Si O Si O O O O O Si O Si Si Si O O Si Si O O O O O O Si O O O O O Si O Si Si O Si O O O O Hf O Hf Hf Hf O O O O O O Hf Hf Hf O O O Hf Hf Hf O O O O O Hf O O O O Hf Hf O O Hf O Hf O O O Hf Hf O O O Hf Hf O O Hf O Hf Hf O Hf O Hf O O O O O O O O O O O O O O O In O In In O O In", "tags": "0001110101000000110010010001101100011110110111111000000001011011000101102221221221121121121221121121222211112222121212121211112221221111111122221111111111", "positions_angstrom": [[7.484, 8.54, 6.356], [7.099, 0.85, 6.344], [1.597, 6.34, 6.013], [6.161, 2.801, 12.029], [10.414, 4.049, 13.863], [8.482, 0.367, 11.988], [4.735, 9.194, 9.022], [2.918, 8.111, 11.739], [6.748, 2.186, 5.478], [10.117, 2.324, 11.721], [2.865, 2.581, 6.481], [6.34, 3.605, 7.588], [8.898, 7.745, 6.402], [1.711, 3.65, 6.044], [1.023, 4.974, 6.655], [5.766, 0.5, 7.244], [3.778, 6.692, 11.618], [8.188, 4.329, 12.215], [5.43, 6.338, 6.119], [4.28, 2.982, 5.841], [7.928, 2.314, 10.301], [6.027, 9.98, 8.494], [9.657, 0.68, 8.174], [10.098, 4.453, 10.04], [5.428, 6.012, 7.734], [2.886, 7.628, 7.97], [1.308, 4.886, 8.257], [3.271, 5.148, 11.542], [1.009, 6.567, 10.492], [9.919, 5.189, 6.463], [6.633, 0.12, 9.863], [9.821, 6.29, 12.647], [6.574, 5.019, 8.371], [10.076, 2.051, 8.969], [5.82, 3.424, 6.048], [1.665, 2.731, 10.32], [8.044, 0.664, 10.445], [3.918, 3.952, 12.428], [0.778, 6.467, 12.084], [6.456, 7.503, 5.69], [4.257, 2.322, 10.338], [8.394, 5.458, 14.708], [7.07, 8.876, 7.904], [5.307, 2.07, 14.908], [7.267, 3.571, 11.117], [6.653, 4.622, 9.97], [9.169, 4.949, 13.397], [4.59, 2.512, 11.924], [9.648, 1.212, 12.844], [3.097, 2.569, 8.08], [2.08, 8.963, 5.884], [1.762, 10.338, 6.715], [2.645, 7.499, 6.366], [8.332, 1.097, 7.364], [2.472, 10.2, 8.158], [7.482, 9.965, 5.544], [10.321, 6.966, 8.414], [2.512, 8.757, 10.332], [4.007, 6.961, 5.676], [0.392, 5.698, 9.317], [3.699, 9.147, 12.624], [2.395, 1.121, 5.96], [9.154, 10.364, 9.487], [3.293, 4.677, 9.991], [0.201, 0.15, 7.044], [9.241, 6.435, 7.293], [7.943, 5.784, 7.984], [10.551, 2.872, 10.269], [3.154, 8.936, 8.892], [0.515, 0.377, 13.169], [3.054, 3.084, 9.595], [5.884, 4.93, 5.392], [6.032, 3.992, 20.273], [6.034, 7.492, 20.266], [8.56, 0.498, 20.467], [0.786, 7.494, 18.183], [8.557, 7.496, 20.464], [4.775, 0.492, 21.85], [3.836, 2.065, 16.238], [10.025, 3.994, 21.862], [3.305, 7.489, 20.457], [7.287, 0.451, 16.33], [4.691, 2.105, 18.189], [0.785, 0.505, 20.269], [2.443, 2.142, 14.642], [4.33, 3.994, 16.622], [4.777, 3.99, 21.856], [8.443, 2.222, 16.137], [2.46, 0.354, 13.628], [6.065, 2.244, 22.23], [4.767, 9.171, 18.487], [0.781, 3.992, 20.279], [10.026, 7.495, 21.851], [8.329, 5.476, 16.723], [0.699, 4.151, 18.036], [3.626, 2.238, 22.285], [1.979, 9.266, 18.672], [1.773, 4.438, 16.39], [0.817, 9.247, 22.213], [7.086, 3.832, 16.544], [2.194, 9.243, 20.746], [0.783, 7.491, 20.268], [3.309, 0.495, 20.46], [3.627, 9.24, 22.271], [10.254, 9.085, 17.562], [5.976, 0.496, 18.18], [5.804, 3.893, 18.125], [9.736, 1.068, 17.064], [8.876, 5.75, 22.284], [10.029, 0.496, 21.853], [6.036, 0.502, 20.271], [2.19, 2.242, 20.759], [2.006, 5.712, 18.613], [6.065, 9.243, 22.218], [1.505, 2.372, 18.584], [7.442, 5.744, 20.755], [3.326, 9.263, 17.038], [8.557, 3.995, 20.476], [3.979, 1.232, 12.641], [3.627, 5.745, 22.281], [3.362, 5.811, 16.794], [7.444, 9.247, 20.754], [9.581, 3.717, 16.934], [7.214, 2.174, 18.598], [5.956, 7.476, 18.119], [1.55, 7.78, 12.594], [4.774, 7.489, 21.845], [2.189, 5.739, 20.758], [8.878, 9.246, 22.282], [0.797, 0.506, 18.111], [0.816, 5.747, 22.23], [7.441, 2.246, 20.761], [7.523, 7.417, 16.716], [4.778, 5.795, 18.296], [2.109, 7.538, 16.738], [3.037, 9.52, 14.961], [7.253, 5.613, 18.559], [4.782, 0.169, 16.51], [7.286, 9.302, 18.626], [4.641, 7.57, 16.47], [8.878, 2.245, 22.289], [6.065, 5.744, 22.222], [0.817, 2.242, 22.232], [3.306, 3.991, 20.473], [1.793, 5.164, 12.323], [10.012, 6.035, 17.754], [3.34, 5.95, 14.693], [1.913, 4.195, 14.318], [2.313, 0.591, 16.88], [4.348, 7.808, 14.318], [8.411, 9.296, 16.846], [6.136, 8.798, 14.172], [8.901, 1.713, 14.212], [5.896, 0.197, 14.577]]}, "run_times": ["melt and quench of 2 cells with the learned potential PET-MAD, 64 runs (154 atoms): 1,990 to 5,156 s each on 4 vCPUs (AMD EPYC, Intel Xeon).", "r²SCAN relaxation, 127 runs (154 atoms): 94 to 569 s each on 16 vCPUs (AMD EPYC, Intel Xeon).", "HSE06 single point, 4 runs (154 atoms): 332 to 412 s each on 16 vCPUs (AMD EPYC)."]}